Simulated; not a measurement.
{"formula": "CaMn4Al8", "space_group": "I4/mmm", "property": "surface energy and work function", "of": {"face": "(1 0 1)", "terminations": ["Al, with Al at 0.32 Å and Mn2Al2 at 1.05 Å beneath it as cut", "CaMn2Al2, with Al at 1.20 Å beneath it as cut"]}, "method": {"name": "r²SCAN on a slab", "program": "dft", "known_error": "In our r²SCAN tests on four faces of Fe and Ni, work functions were 0.25 to 1.0 eV too low, and Fe's mean surface energy matched measurement; other magnets' are untested."}, "notes": ["The slab was started in the crystal's magnetic order, and no other was tried at the face.", "The surface stress is rough: in our test on one face of a metal, it went from 0.8 to 1.9 N/m with the mesh and the thickness.", "The moments are sizes, for each element's outermost atoms, however deep those lie. Each is within a sphere whose radius is about 0.4 of its atom's shortest bond, so a change in that bond at the face changes the value by that alone.", "The cut breaks 19.5 Al–Al (2.75 to 3.27 Å), 17.4 Mn–Al (2.56 to 2.73 Å), 10.9 Ca–Al (3.06 to 3.33 Å), 4.3 Ca–Mn (3.40 to 3.44 Å) and 4.3 Mn–Mn (2.56 to 2.64 Å) bonds per nm², for the two new faces together.", "The slab's two sides differ, so its energy and stress are their means, and any pair of numbers is in the order of the terminations.", "The slab is bare and stoichiometric. A learned potential (PET-OMat) chose its cut and starting positions, from which r²SCAN relaxed it, with its middle held. A reconstruction may have been missed, and no other thickness was tried.", "The remaining notes are on the crystal's structure and ground state.", "r²SCAN can give a metal moments that are too large, or that the real one lacks, and can choose the wrong order."], "caution": "The crystal's structure or ground state is in some doubt; see the notes after the results.", "values": {"mean_surface_energy_J_per_m2": 1.47, "work_function_eV": [4.29, 3.73], "mean_tensile_surface_stress_averaged_over_directions_N_per_m": 0.3, "outer_atoms_move_out_from_slab_middle_A": [{"Al": -0.2}, {"Mn": 0.11, "Al": -0.15, "Ca": 0.06}], "moment_within_spheres_of_topmost_atoms_μB": [{"Mn": 3.35}, {"Mn": 4.0}], "their_moment_within_spheres_in_the_crystal_μB": [{"Mn": 3.09}, {"Mn": 2.95}]}, "structure": {"cell": {"a": 8.93, "c": 5.205}, "sites": [["Ca", "2a", 0, 0, 0], ["Mn", "8f", 0.25, 0.25, 0.25], ["Al", "8i", 0.3432, 0, 0], ["Al", "8j", 0.2719, 0.5, 0]], "relaxed_in": "r²SCAN", "starting_structure": "a calculated one from the Materials Project", "slab": {"atoms": 52, "thickness_A": 18.0, "surface_cell": {"a": 6.82, "b": 6.82, "gamma": 98.2}}}, "ground_state": {"method": "r²SCAN", "program": "dft", "energy_above_hull_meV_per_atom": 16, "magnetic_order": "antiferromagnetic"}, "notes_on_the_results": {"notes": ["Another cut of this face gives 1.47 J/m², as the mean of its two sides.", "The remaining notes are on the crystal's structure and ground state.", "A non-collinear magnetic order, of which none was calculated, is likely to be lower.", "In its magnetic order, a distortion strains the crystal by up to 0.3% and shifts atoms by up to 0.05 Å, which is averaged out in the structure that is given."]}, "run_times": {"this_property": ["The learned potential PET-OMat, first guess at the structure, which DFT may not use (26 atoms): 14 s on 4 vCPUs (AMD EPYC).", "The learned potential PET-OMat, screening and relaxations of candidate slabs, 4 runs: from 33 s (at most 96 atoms, 1 face) to 3.6 min (at most 193 atoms, 5 faces) on 16 vCPUs (AMD EPYC), summing to 7.0 min.", "r²SCAN relaxation in a fixed cell, 6 runs (spin-polarised, cell with vacuum): from 2.1 min (52 atoms, 24 k-points, 5 steps) to 5.8 min (52 atoms, 36 k-points, 6 steps) on 16 vCPUs (AMD EPYC), summing to 20 min.", "r²SCAN single point, 9 runs (spin-polarised): from 2.3 min (26 atoms, 8×8×8 k-mesh) to 5.8 min (52 atoms, 64 k-points, cell with vacuum) on 16 vCPUs (AMD EPYC), summing to 32 min.", "Together these used 16 vCPU-hours.", "These runs were for 6 cuts of its faces together."]}}